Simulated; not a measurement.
{"formula": "Cd2ZnSe2S", "space_group": "Cmc2_1", "property": "Seebeck coefficient against doping and temperature", "of": {"carriers": "holes"}, "method": {"name": "Boltzmann equation at a constant relaxation time, on r²SCAN's bands with spin–orbit coupling and without rVV10", "program": "The DFT code and BoltzTraP2 26.3.1", "known_error": "In our only tests with gaps over 1 eV in r²SCAN, on three oxides and TiCoSb, whose gaps reach 2.2 eV, it fell short of all 14 measured coefficients, typically by a third."}, "notes": ["BoltzTraP2 interpolated the bands from 107 k-points that symmetry leaves distinct, and misses further points near the edges by about 1 meV.", "Each mass is that of one parabolic band with as many holes and the same conductivity or Seebeck coefficient.", "The values without an axis are for grains of all orientations side by side.", "While one sign of carrier conducts, the coefficient depends on how the relaxation time changes with energy, and not on its length. The second set of values has scattering in proportion to the density of states, which in doped crystals missed measurements by more, nearly always falling short, and sometimes had the wrong sign.", "Doping only moves the Fermi level in the static crystal's bands, which is crude at 10²¹ per cm³. Phonon drag and polarons are left out, and whether the crystal can be so doped or so heated isn't calculated.", "The remaining notes are on the crystal's structure and ground state.", "The gap in r²SCAN+rVV10 is typically 20 to 30% too narrow, by our tests."], "caution": "Some of these results are doubtful; see the notes after them.", "structure": {"cell": {"a": 12.505, "b": 7.166, "c": 6.708}, "sites": [["Cd", "8b", 0.1588, 0.1754, 0], ["Zn", "4a", 0, 0.3515, 0.4833], ["Se", "8b", 0.1557, 0.1793, 0.6059], ["S", "4a", 0, 0.3563, 0.1348]], "relaxed_in": "r²SCAN+rVV10", "starting_structure": "a calculated one from the Alexandria database"}, "values": {"net_doping_per_cm3": [1e+18, 1e+19, 1e+20, 1e+21], "seebeck_coefficient_microvolt_per_K": {"300 K": [480, 291, 142, 50], "600 K": [612, 415, 231, 95], "900 K": [682, 485, 293, 132]}, "seebeck_coefficient_with_scattering_by_density_of_states_microvolt_per_K": {"300 K": [373, 188, 76, 18], "600 K": [510, 316, 148, 40], "900 K": [583, 389, 204, 63]}, "seebeck_coefficient_by_axis_microvolt_per_K": {"a": {"300 K": [452, 264, 125, 45], "600 K": [589, 393, 215, 86], "900 K": [663, 466, 276, 119]}, "b": {"300 K": [498, 309, 152, 50], "600 K": [623, 426, 239, 97], "900 K": [688, 491, 297, 132]}, "c": {"300 K": [525, 332, 158, 54], "600 K": [633, 436, 246, 104], "900 K": [700, 502, 309, 146]}}, "conductivity_over_relaxation_time_1e18_per_ohm_m_s": {"300 K": [0.032, 0.3, 2.6, 22], "600 K": [0.026, 0.26, 2.5, 21], "900 K": [0.023, 0.23, 2.3, 20]}, "conductivity_over_relaxation_time_by_axis_1e18_per_ohm_m_s": {"a": {"300 K": [0.049, 0.46, 3.3, 23], "600 K": [0.033, 0.32, 2.9, 22], "900 K": [0.027, 0.27, 2.6, 21]}, "b": {"300 K": [0.027, 0.26, 2.5, 23], "600 K": [0.025, 0.25, 2.5, 22], "900 K": [0.024, 0.24, 2.3, 21]}, "c": {"300 K": [0.019, 0.19, 2.1, 20], "600 K": [0.02, 0.2, 2.0, 20], "900 K": [0.02, 0.2, 2.0, 19]}}, "undoped_seebeck_coefficient_microvolt_per_K": {"900 K": -641}, "undoped_seebeck_coefficient_with_scattering_by_density_of_states_microvolt_per_K": {"900 K": -815}, "undoped_seebeck_coefficient_by_axis_microvolt_per_K": {"a": {"900 K": -612}, "b": {"900 K": -632}, "c": {"900 K": -679}}, "undoped_conductivity_over_relaxation_time_1e18_per_ohm_m_s": {"900 K": 0.00057}, "undoped_conductivity_over_relaxation_time_by_axis_1e18_per_ohm_m_s": {"a": {"900 K": 0.00059}, "b": {"900 K": 0.00056}, "c": {"900 K": 0.00058}}, "undoped_carriers_of_each_sign_per_cm3": {"900 K": 2900000000000000.0}, "fermi_level_below_the_valence_band_top_eV": {"300 K": [-0.07, -0.01, 0.07, 0.26], "600 K": [-0.22, -0.1, 0.03, 0.25], "900 K": [-0.4, -0.22, -0.03, 0.22]}, "conductivity_mass_in_electron_masses": {"300 K": [0.89, 0.93, 1.1, 1.3], "600 K": [1.1, 1.1, 1.1, 1.3], "900 K": [1.2, 1.2, 1.2, 1.4]}, "seebeck_mass_in_electron_masses": {"300 K": [0.9, 0.95, 1.2, 1.7], "600 K": [1.2, 1.3, 1.4, 1.7], "900 K": [1.4, 1.4, 1.5, 1.7]}, "highest_power_factor_over_relaxation_time_1e10_W_per_m_K2_s": {"300 K": 5.7, "600 K": 20, "900 K": 35}, "doping_at_that_power_factor_per_cm3": {"300 K": 2e+20, "600 K": 1e+21, "900 K": 1e+21}, "seebeck_coefficient_at_that_power_factor_microvolt_per_K": {"300 K": 108, "600 K": 95, "900 K": 132}, "with_a_coefficient_of_at_least_100_microvolt_per_K": {"highest_power_factor_over_relaxation_time_1e10_W_per_m_K2_s": {"600 K": 19}, "doping_at_that_power_factor_per_cm3": {"600 K": 9e+20}, "seebeck_coefficient_at_that_power_factor_microvolt_per_K": {"600 K": 100}}, "gap_of_these_bands_eV": 1.46}, "ground_state": {"method": "r²SCAN+rVV10", "program": "dft", "energy_above_hull_meV_per_atom": 22, "magnetic_order": "none"}, "notes_on_the_results": {"notes": ["The bands have a gap of 1.46 eV, against a gap of 1.52 eV without spin–orbit coupling.", "Within 0.3 eV of their top, the valence bands have maxima at Γ (one valley) and at Γ (one valley, 0.07 eV lower).", "The undoped values hang on the gap, and the coefficient above all on the assumption that electrons and holes have the same relaxation time. At 900 K they hold only for a perfect crystal, since a real one's defects can outnumber so few carriers. At 900 K the coefficient can be tens of μV/K off, since the sums count no state over 18 kT from the Fermi level. At 300 and 600 K the gap is too wide for the sums to give them.", "The highest power factor is sought among the dopings of 10¹⁷ to 10²¹ per cm³ that give the coefficient the carriers' own sign, and leave the Fermi level within 0.5 eV of the gap. At 600 and 900 K it is still rising at one of those limits. At 600 K its coefficient is under 100 μV/K in size, so the carriers' own conduction of heat would leave a poor thermoelectric."]}, "run_times": {"this_property": ["r²SCAN single point, 2 runs (12 atoms): 9 s (36 k-points) and 20 s (128 k-points) on 4 vCPUs (AMD EPYC).", "r²SCAN single point with band energies, 3 runs (12 atoms, 36 k-points): from 10 s (bands at 4 k-points) to 27 s (bands at 57 k-points) on 4 vCPUs (AMD EPYC), summing to 47 s.", "r²SCAN+SOC single point with band energies, 4 runs (12 atoms, 36 k-points): from 27 s (bands at 21 k-points) to 42 s (bands at 49 k-points) on 16 vCPUs (AMD EPYC), summing to 2.2 min.", "BoltzTraP2, band interpolation and Boltzmann transport (12 atoms, 14 bands, 107 irreducible k-points): 10 s on 4 vCPUs (AMD EPYC).", "BoltzTraP2, band interpolation and search for valleys (12 atoms, 14 bands, 107 irreducible k-points): 8 s on 4 vCPUs (AMD EPYC).", "Together these used 41 vCPU-minutes."]}}